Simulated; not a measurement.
{"step": "H2O2* → OOH* + H*", "covered_by": "C6H6*, 3 in the cell, or 1.7 a nm²", "abbreviations": {"C6H6": "benzene, C6H6"}, "face": "Mo(110)", "about": "Part of a network of reactions for the thermal atomic layer deposition of Mo on itself. The slab was cut from the crystal at rev-vdW-DF2's lattice (a = 3.149 Å), and is 6.7 Å thick, with its lowest 50% of atoms held. In rev-vdW-DF2's tests of this slab with Cl, CO and an adatom, a finer k-mesh than the energies' moved an energy of adsorption by up to 0.03 eV (1.5%), a wider cell (where the site was the same) by 0.02 eV (0.8%), and more held layers by 0.02 eV (0.9%), where the percentages are of those energies' mean size. ", "method": "Plane-wave PAW DFT in our DFT code. rev-vdW-DF2 made the structures and vibrations, from starts that learned potentials proposed, and r²SCAN+rVV10, optB88-vdW and RPBE are single points on those structures. optB88-vdW is close kin to rev-vdW-DF2, so their agreement shows little. RPBE has no dispersion, so it binds large fragments too weakly, to the slab and to each other. A star marks what is adsorbed. Energies are electronic, with no zero-point energy unless they say so. PET-MAD ran with D3 dispersion. The slab is Mo100, with its lowest 50 atoms held, in a cell of 1.75 nm² by 22.5 Å, with a dipole correction. Its k-mesh is 2×2 shifted for structures and 3×3 for energies, which are extrapolated from a Gaussian smearing of 0.2 eV. Each energy had a search for lower electronic states. rev-vdW-DF2's also tested for a magnet, and the other methods have spin only where it found one. In a bond or a structure the slab's atoms are marked (s) and the layer's (l), and z is from the slab's highest atom under the layer alone. Atoms count as bonded within 1.22 times the sum of their covalent radii plus 0.1 Å, and hollows of different stacking aren't told apart. Wavenumbers are with the slab held still, so by the reduced mass the stretch of a bond to one of its atoms is too low, by up to about half where that atom is much the lighter. The layer is held still too, so the stretch of a heavy atom's bond to one of its light atoms can be several times too low. The layer's copies are spectators, and whatever the equation names is added to them. Every structure has that same count, which stay whole on the slab but are arranged anew, and its energy is taken against the layer alone, as its own search arranged it, which needn't be the lowest way. What is added can squeeze the spectators into the rest of a small cell, which can cost more than on a wide face at this coverage. Only a metal atom that is added, bare or in a complex, may bond to spectators, and not if one of its ligands is their like. Any other bond to one counts as another species, and so as another step. Whether such a layer would form, or last at a process's temperature, isn't tested here. Each reactant and product is at its lowest found, in a cell of its own with the whole layer.", "the_layer_alone_in_rev-vdW-DF2": {"copies_by_their_bonds": {"C to 1 Mo (×3); C to 2 Mo (×2); C to 3 Mo": 3}}, "search": "The learned potential PET-MAD began 18 scans and 40 guesses with the bonds half made, tried tops in 64 further arrangements of the spectators, and refined the lowest. DFT tried 2 of its lowest paths, and a lower one may exist. Moves between sites, of the spectators too, are taken to be faster than the step.", "known_errors": ["Against 15 barriers of small molecules on Ru, Rh, Ir and NiAl, derived from measurements (three are those of functionals that match molecular beams, one of them RPBE), the mean absolute error was 0.41 eV (46% of the mean size) in rev-vdW-DF2, 0.50 (55%) in r²SCAN+rVV10, 0.35 (39%) in optB88-vdW and 0.16 (18%) in RPBE. On average rev-vdW-DF2 put the 7 from the gas 0.56 eV (77%) too low, the 5 splittings on the surface 0.29 eV (31%) too low and the 3 recombinations 0.28 eV (22%) too high. In rev-vdW-DF2, 29 differences between them of over 0.2 eV (0.87 on average) were 58% off, and 86% had the right sign. So rev-vdW-DF2 missed our pass mark (0.2 eV and 25%, with differences under 50% off and 85% right in sign). RPBE met it. Trends between faces are barely tested. No measured case had a halogen, a precursor or a large ligand, or was on Mo or a silicide.", "That check is of clean faces. Among spectators only two values were checked, water's binding among O on Ru and CO's barrier to burning among O on Rh (with 0.44 of a layer, against the measured 0.5), and the mean absolute error was 0.18 eV (20% of the mean size) in rev-vdW-DF2, 0.33 (37%) in r²SCAN+rVV10, 0.18 (21%) in optB88-vdW and 0.27 (30%) in RPBE. These are too few for a pass.", "A lower arrangement may exist. A fragment that is no step's reactant has seldom had such a start.", "Of 161 random states and tops on covered faces, a search twice as long from another seed found one lower by over 0.1 eV for 29 (18%), by 1.12 eV at most, and only a higher one for 25. It found one for 1 of the 2 that had none.", "In 14 random cases with no spin in the narrower cells, VASP's r²SCAN+rVV10 gave the saddles' heights over their two ends within 0.008 eV of this program's on average (1.0% of their mean size), and 0.04 eV at worst."], "outcome": "On the lowest proposed path DFT couldn't converge this step's saddle, so the barrier is only an estimate, which may be too high or too low. The top is no stationary point: DFT relaxed it with its reacting coordinates held where PET-MAD's path was highest, and with springs on any other bond within the adsorbate that was about to part. ", "in_rev-vdW-DF2": {"apart": {"H*": "H to 3 Mo"}, "at_the_top": {"bonds_to_the_slab_Å": {"O1–Mo(s)": [2.17], "H2–Mo(s)": [2.03]}, "own_bonds_Å": {"O1–O3": 1.5, "O3–H4": 0.99}, "bader_charge_e": -0.64, "bader_charges_e": {"O1": -0.58, "H2": 0.05, "O3": -0.6, "H4": 0.49}, "work_function_eV": {"the_layer_alone": 3.73, "with_it": 4.04}, "wavenumbers_cm-1": "1238i 19 83 156 196 334 392 538 729 1222 1268 3266", "to_the_nearest_spectators_Å": ["H2–H(l) 2.24", "H2–C(l) 2.44", "O3–H(l) 2.77"], "structure_Å": "O1 0.00 0.00 2.01; H2 -0.53 -0.97 1.28; O3 -0.95 0.75 2.91; H4 -1.41 1.32 2.24; Mo(s) -0.17 0.47 -0.11; H(l) 1.02 -2.33 2.17; C(l) -2.13 -2.58 2.18; H(l) 0.75 2.91 2.56"}}, "notes": ["H2O2* has no energy on this layer, as no state was found in which both stay whole, with no bond between them that would count as another species.", "OOH* has no energy on this layer, as no state was found in which both stay whole, with no bond between them that would count as another species.", "Some of the clean face's values are from a cell of another width.", "The clean face's top is no saddle."], "run_times": ["a search for a fragment's layers with the learned potential PET-MAD (172 atoms): 2,164 s on 16 vCPUs (Intel Xeon).", "anneals by molecular dynamics, and relaxations with a learned potential, and not DFT (136 atoms): 90 s on one shared H100.", "relaxations with a learned potential, and not DFT (136 atoms): 2 s on one shared H100.", "rev-vdW-DF2 relaxation of a slab in our DFT code, 4 runs (136 atoms): 226 to 452 s each on 16 vCPUs (AMD EPYC).", "rev-vdW-DF2 single point on a slab in our DFT code, with a search for lower electronic states, 4 runs (136 to 140 atoms): 117 to 1,660 s each on 16 vCPUs (AMD EPYC, Intel Xeon).", "a search for a fragment's poses with the learned potential PET-MAD (104 atoms): 360 s on 16 vCPUs (AMD EPYC).", "a search for a step's saddles with the learned potential PET-MAD, 2 runs (104 to 140 atoms): 3,745 to 4,035 s each on 16 vCPUs (Intel Xeon).", "a search for a fragment's poses among spectators with the learned potential PET-MAD (140 atoms): 744 s on 16 vCPUs (AMD EPYC).", "rev-vdW-DF2 search for a saddle and its ends in our DFT code, with the learned potential PET-MAD choosing the steps (140 atoms): 13,274 s on 16 vCPUs (Intel Xeon).", "r²SCAN+rVV10 single point on a slab in our DFT code, with a search for lower electronic states, 2 runs (136 to 140 atoms): 258 to 354 s each on 16 vCPUs (AMD EPYC, Intel Xeon).", "optB88-vdW single point on a slab in our DFT code, with a search for lower electronic states, 2 runs (136 to 140 atoms): 97 to 295 s each on 16 vCPUs (AMD EPYC, Intel Xeon).", "RPBE single point on a slab in our DFT code, with a search for lower electronic states, 2 runs (136 to 140 atoms): 86 to 91 s each on 16 vCPUs (AMD EPYC).", "rev-vdW-DF2 force constants of an adsorbate by finite differences in our DFT code (140 atoms): 1,047 s on 16 vCPUs (AMD EPYC)."]}